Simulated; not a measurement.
{"formula": "Sr2Rh5Zn5", "space_group": "Pmmm", "property": "orbital make-up of the electronic states", "method": {"name": "r²SCAN, with Löwdin's projections of the states", "program": "our DFT code", "known_error": "In our tests on 61 crystals, our DFT code and VASP agreed within 0.05 eV on a centre and 1 point on a share nine times in ten, but another choice of orbitals often changes a share by 10 to 60% of itself, and typically moves a centre by 0.1 eV, or by 0.3 for an early metal's d and 0.7 for a metal's p."}, "notes": ["Our DFT code projects the states on free atoms' orbitals, made orthogonal by Löwdin's method, and our own script averages over energy, so counts and shares are approximate.", "A shell's centre is the mean energy of the middle 80% of its filled states, over all its element's atoms, and its marks are the means around their 10% and 90% points. Its count includes its share of the bonds, so a formally empty shell has one too.", "In our tests against measurement (in arXiv:1505.05245 and arXiv:2007.11150), r²SCAN put the d states of Zn and Cd 1.6 to 3.2 eV too high.", "Energies are from the Fermi level, and states are counted down to −12 eV, or −17 for Zn 3d. A shell may have gaps between its marks, so its centre is a mean and needn't be a level. Weight in a distant band can pull a mark far out, and the centre too.", "Densities of states are of both spins, and are converged to about 5%, except beside narrow peaks and in dips. Those at the Fermi level are averaged over about 0.1 eV, so beside a steep edge they take in its tail.", "The rest of the states lies in shells that aren't named, such as most elements' outer s, or in no orbital, as between the atoms. Most metals' empty p shells aren't projected on, so their neighbours' counts and shares take in part of that weight.", "The empty d shell of Sr is projected on for the shares, and not for the counts.", "The d shell of Sr is wide enough to take in part of the neighbours' states, so its weight at the Fermi level can be too high."], "structure": {"cell": {"a": 4.003, "b": 5.607, "c": 9.295}, "sites": [["Sr", "1a", 0, 0, 0], ["Sr", "1g", 0, 0.5, 0.5], ["Rh", "1d", 0.5, 0, 0.5], ["Rh", "4v", 0.5, 0.254, 0.2466], ["Zn", "1f", 0.5, 0.5, 0], ["Zn", "2q", 0, 0, 0.3317], ["Zn", "2r", 0, 0.5, 0.176]], "relaxed_in": "r²SCAN", "starting_structure": "a guess, made by putting other elements into another crystal's structure, and relaxing or resizing it with learned potentials"}, "values": {"filled_shells": {"Rh 4d": {"electrons_per_atom": 8.7, "centre_eV": -1.93, "lower_mark_eV": -3.9, "upper_mark_eV": -0.6}, "Zn 3d": {"electrons_per_atom": 10.0, "centre_eV": -7.2, "lower_mark_eV": -7.7, "upper_mark_eV": -6.8}}, "states_at_the_fermi_level_per_eV_per_atom": 0.41, "mean_states_per_eV_per_atom_in_ranges_from_the_fermi_level": {"−1.5 to 0 eV": 1.05, "−0.3 to 0 eV": 0.45, "0 to 0.3 eV": 0.46, "0 to 1.5 eV": 0.39}, "shares_at_the_fermi_level_percent": {"Rh 4d": 64, "Sr 4d": 9, "Zn 3d": 1, "the rest": 25}, "states_at_the_fermi_level_per_eV_per_atom_of_its_element": {"Sr 4d": 0.23, "Rh 4d": 0.64, "Zn 3d": 0.013}}, "ground_state": {"method": "r²SCAN", "program": "our DFT code", "energy_above_hull_meV_per_atom": 4, "magnetic_order": "none"}, "notes_on_the_results": {"notes": ["Within 1.5 eV of the Fermi level the density of states, per eV and atom and averaged over about 0.1 eV, is highest (1.39) at the lower end of that range. Within 1.5 eV of the Fermi level it is lowest (0.32) at +0.85 eV."]}, "run_times": {"this_property": ["Our DFT code, r²SCAN single point with density of states, 2 runs (12 atoms, 252 k-points, 1,344-point k-mesh for the density of states): 44 to 46 s each on 16 vCPUs.", "Of these, the runs added for the analysis of the shells (methods run: r²SCAN) used 12 vCPU-minutes.", "Of these, the runs added for the analysis of the Fermi level (methods run: r²SCAN) used 12 vCPU-minutes.", "A calculation may also rest on runs that weren't added for it."]}}